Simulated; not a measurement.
{"reaction": "SeMe(NMe2) → SeMe + NMe2", "what": "Loss of NMe2 from (dimethylamido)(methyl)selenium as a radical, in the gas", "ligands": {"Me": "methyl", "NMe2": "dimethylamido"}, "about": "Each species is calculated as one uncharged molecule in vacuum, in its lowest form found, whatever its form in a real solid, liquid or vapour. Molecules are chosen to fill series, and some have never been made.", "series": ["Loss of NMe2 from MMe(NMe2) as a radical, in the gas", "Loss of X from SeMeX as a radical, in the gas", "Loss of NMe2 from Se(NMe2)Z as a radical, in the gas"], "method": {"program": "Our DFT code, in Gaussian basis sets, with all electrons and scalar relativity (X2C).", "structures": "Shapes, conformers and spins were searched with the learned potential OrbMol-v2. The lowest few of each spin were then relaxed in PBE0-D3(BJ), which also gave the harmonic vibrations. That used x2c-TZVPPall on C and H, and the energies' basis on other atoms.", "energies": "Single points on those structures, each with a search for lower electronic states, in x2c-TZVPPall (quadruple zeta from K on) with added diffuse functions, and with no counterpoise correction. Open shells are unrestricted, and so is a singlet where that lowers it. Each species has the spin that is lowest in ωB97M-V, which is the main method. ωB97M(2) is a double hybrid.", "CCSD(T)": "On restricted Hartree–Fock orbitals, in x2c-TZVPPall, plus MP2's change on going to x2c-QZVPPall with added diffuse functions. Hf to Hg instead have cc-pwCVTZ-PP and cc-pwCVQZ-PP, with core potentials. The valence is correlated, with any shells just under it, and the rest is frozen. It isn't extrapolated to a complete basis.", "ωB97M-V in PySCF": "A repeat in a second code, PySCF, on the same structures, in def2-TZVPPD, which has core potentials beyond Kr and otherwise no relativity.", "thermal_terms": "An ideal gas at 1 bar, of rigid rotors with PBE0-D3(BJ)'s unscaled harmonic vibrations. The entropy of modes under about 100 cm⁻¹ is damped by Grimme's formula. Only one conformer counts, so entropies and free energies of floppy molecules are rough. All the methods share these terms, and the spin–orbit shift.", "charges_and_bond_orders": "Intrinsic charges and spin populations come from our DFT code's own form of intrinsic atomic orbitals, and bond orders are Wiberg–Mayer indices in similar orbitals.", "spin_orbit_coupling": "Only degenerate radicals' first-order lowering is counted, from their PBE0 orbitals, or for a free atom from our DFT code's built-in PBE atom."}, "check_against_measurements": "This reaction counts as unchecked, as the check had too few cases like it. On 36 measured main-group bond enthalpies (nearly all to H, halogens or alkyls, and none of them to Ga or In), ωB97M-V is off by a mean of 10 kJ/mol (3.1%), and passes the marks that were set beforehand.", "check_of_the_search": "Of 139 random reactions that were searched again, with 2.5 times the effort and other random starts, 0 of 263 species and 2 of 32 saddles came out over 4 kJ/mol lower. The largest fall in a barrier was 41 kJ/mol (13%). The reaction enthalpies moved by a mean of 0.1 kJ/mol (0.04%). That leaves out 1 whose repeat hadn't ended.", "products_less_reactants": {"enthalpy_at_298_K_kJ_per_mol": {"ωB97M-V": 196.4, "PBE0-D3(BJ)": 192.8, "r²SCAN-D4": 179.8, "ωB97M(2)": 210.4, "CCSD(T)": 205.6, "ωB97M-V in PySCF": 199.7}, "agreement": "The 6 values agree on its sign. They span 31 kJ/mol, or 16% of ωB97M-V's.", "its_parts_kJ_per_mol": {"ωB97M-V electronic energy": 221.6, "spin–orbit shift": -10.4, "PBE0-D3(BJ) zero-point energy": -18.4, "heating to 298 K": 3.6}, "PBE0-D3(BJ)_entropy_at_298_K_J_per_mol_K": 177, "ωB97M-V_Gibbs_energy_at_1_bar_kJ_per_mol": {"298 K": 144, "500 K": 108, "700 K": 73}, "D3(BJ)_dispersion's_part_of_PBE0's_value_kJ_per_mol": 12.4}, "the_broken_bond_in_PBE0-D3(BJ)": {"ligand": "NMe2", "distances_Å": {"Se–N": 1.839}, "bond_order": 0.95, "relaxed_force_constant_N_per_m": 282, "ligand's_intrinsic_charge_e": -0.19, "ligand's_Bader_charge_e": -0.34, "electronic_energy_to_part_the_unrelaxed_fragments_kJ_per_mol": 221, "their_relaxation_afterwards_kJ_per_mol": {"the rest": 0, "the ligand": -3}}, "ceilings_on_the_rate": {"method": "A rough ceiling, as no path was searched: the equilibrium constant, times the rate at which the two products would rejoin if every collision of hard spheres 5 Å across did so, and at most kT/h. A barrier to rejoining, a change of spin or the need to line up makes the real rate lower, perhaps by powers of ten. It's the forward rate alone, in the high-pressure limit, so a small molecule at a reactor's pressure can be far slower, and a surface far faster. The rates aren't checked against measurements, and an error of 10 kJ/mol changes one 8-fold at 300 °C. The methods share their entropies, whose error can be tenfold too, and isn't in the spread.", "200 °C": {"log10_of_the_rate_per_s": {"ωB97M-V": -2.6, "PBE0-D3(BJ)": -2.2, "r²SCAN-D4": -0.8, "ωB97M(2)": -4.2, "CCSD(T)": -3.6}, "spread_across_methods_in_powers_of_ten": 3.4, "in_ωB97M-V": {"set_by": "the products' parting", "ΔH_kJ_per_mol": 196, "log10_of_the_prefactor_of_exp(−ΔH/RT)_per_s": 19.0}}, "300 °C": {"log10_of_the_rate_per_s": {"ωB97M-V": 1.1, "PBE0-D3(BJ)": 1.4, "r²SCAN-D4": 2.6, "ωB97M(2)": -0.2, "CCSD(T)": 0.3}, "spread_across_methods_in_powers_of_ten": 2.8, "in_ωB97M-V": {"set_by": "the products' parting", "ΔH_kJ_per_mol": 195, "log10_of_the_prefactor_of_exp(−ΔH/RT)_per_s": 18.9}}, "400 °C": {"log10_of_the_rate_per_s": {"ωB97M-V": 3.7, "PBE0-D3(BJ)": 4.0, "r²SCAN-D4": 5.0, "ωB97M(2)": 2.6, "CCSD(T)": 3.0}, "spread_across_methods_in_powers_of_ten": 2.4, "in_ωB97M-V": {"set_by": "the products' parting", "ΔH_kJ_per_mol": 194, "log10_of_the_prefactor_of_exp(−ΔH/RT)_per_s": 18.8}}}, "species": [{"species": "SeMe(NMe2)", "name": "(dimethylamido)(methyl)selenium", "formula": "C3H9NSe", "spin": "singlet", "starts_relaxed": {"by the learned potential": 24, "by DFT, until clearly higher": 2}, "in_PBE0-D3(BJ)": {"bonds_to_the_centre": [{"ligand": "Me", "count": 1, "distances_Å": {"Se–C": 1.952}, "bond_order": 0.97, "relaxed_force_constant_N_per_m": 240, "ligand's_intrinsic_charge_e": -0.1}, {"ligand": "NMe2", "count": 1, "distances_Å": {"Se–N": 1.839}, "bond_order": 0.95, "relaxed_force_constant_N_per_m": 282, "ligand's_intrinsic_charge_e": -0.19}], "angles_degrees": {"C–Se–N": [103]}, "centre's_charge_e": {"intrinsic": 0.29, "Bader": 0.46}, "dipole_moment_D": 1.78, "highest_filled_level_eV": -6.19, "orbital_gap_eV": 5.88, "zero_point_energy_kJ_per_mol": 313.5, "entropy_at_298_K_J_per_mol_K": 356, "strongest_harmonic_infrared_bands_[cm⁻¹,km/mol]": [[983, 42], [1239, 29], [1486, 32], [2970, 129], [3063, 92]], "atoms_Å": "Se 0.000 0.000 0.000; C -0.123 1.931 -0.259; H 0.744 2.310 -0.795; H -0.249 2.447 0.691; H -1.014 2.082 -0.869; C 2.738 0.211 0.384; N 1.507 -0.174 1.040; C 1.389 0.386 2.368; H 2.804 -0.270 -0.591; H 3.583 -0.123 0.994; H 2.836 1.299 0.247; H 1.387 1.487 2.377; H 0.472 0.033 2.837; H 2.239 0.052 2.970"}}, {"species": "SeMe", "name": "methylselenium", "formula": "CH3Se", "spin": "doublet", "⟨S²⟩_in_ωB97M-V": 0.753, "starts_relaxed": {"by the learned potential": 16, "by DFT, until clearly higher": 3}, "in_PBE0-D3(BJ)": {"bonds_to_the_centre": [{"ligand": "Me", "count": 1, "distances_Å": {"Se–C": 1.932}, "bond_order": 1.06, "relaxed_force_constant_N_per_m": 264, "ligand's_intrinsic_charge_e": -0.04}], "centre's_charge_e": {"intrinsic": 0.04, "Bader": 0.06}, "centre's_intrinsic_spin_population": 0.99, "dipole_moment_D": 1.49, "highest_filled_level_eV": -6.3, "orbital_gap_eV": 2.54, "zero_point_energy_kJ_per_mol": 92.3, "entropy_at_298_K_J_per_mol_K": 254, "strongest_harmonic_infrared_bands_[cm⁻¹,km/mol]": [[520, 29], [1366, 6], [1459, 12], [3056, 5], [3144, 7]], "atoms_Å": "Se 0.000 0.000 0.000; C -0.362 -0.458 -1.841; H -1.317 -0.046 -2.160; H 0.434 0.002 -2.432; H -0.327 -1.535 -1.984"}}, {"species": "NMe2", "name": "dimethylaminyl radical", "formula": "C2H6N", "smiles": "C[N]C", "spin": "doublet", "⟨S²⟩_in_ωB97M-V": 0.754}], "run_times": ["search over shapes, conformers and spins, with the learned potential OrbMol-v2, 3 runs (5 to 14 atoms): 11 to 39 s each on 4 vCPUs (AMD EPYC).", "PBE0-D3(BJ) relaxations and vibrations, in our DFT code, 3 runs (5 to 14 atoms): 16 to 136 s each on 4 vCPUs (AMD EPYC).", "single points in four functionals, with PBE0's charges and bond orders, in our DFT code, 3 runs (5 to 14 atoms): 31 to 82 s each on 4 vCPUs (AMD EPYC).", "CCSD(T) in a triple-zeta basis, and MP2 in a quadruple-zeta one, in our DFT code (14 atoms): 78 s on 16 vCPUs (AMD EPYC).", "CCSD(T) in a triple-zeta basis, and MP2 in a quadruple-zeta one, in our DFT code (5 atoms): 53 s on 4 vCPUs (AMD EPYC).", "CCSD(T) in a triple-zeta basis, and MP2 in a quadruple-zeta one, in our DFT code (9 atoms): 28 s on 8 vCPUs (AMD EPYC).", "PBE0-D3(BJ) single points of the two unrelaxed fragments, in our DFT code (5 atoms): 8 s on 4 vCPUs (AMD EPYC)."]}